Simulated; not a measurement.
{"formula": "Nd2O2(O2)", "space_group": "C2/m", "property": "lattice thermal conductivity", "of": {"temperature_K": 300}, "method": {"name": "the phonons' Boltzmann equation with three-phonon, four-phonon and isotope scattering, and wave-like tunnelling between branches, on forces from r²SCAN", "program": "Our DFT code, phono3py 4.13 and FourPhonon 1.3, with our own scripts for the force constants", "known_error": "In our test of r²SCAN near 300 K on 44 crystals that are bonded in three dimensions, it lay typically 13% above single crystals' measured values and 50% above polycrystals', and one in ten was off by a factor of 2."}, "notes": ["The conductivity is a mean over directions, for the perfect lattice as it is at 0 K, whether or not that survives to this temperature.", "The force constants were fitted to the forces in 244 randomly displaced supercells, with Born charges found by perturbation theory in our DFT code with r²SCAN.", "The strongest bonds set the cubic forces' share, which says little of a loosely held atom.", "The carriers' medians are weighted by the heat that each mode carries, and that of the free path needn't be the product of the other two. These medians follow whichever modes still carry the heat, so more scattering can raise them.", "Branches are counted from the lowest at each wavevector.", "The phonons' mesh has 2,106 wavevectors, and a listed mode's share of the heat is that of all its equivalent wavevectors together. The modes nearest Γ also stand for the longer waves that the mesh misses, so their shares, and those of the lowest frequencies, depend on the mesh.", "Tunnelling between branches is in the conductivity, and is left out of the shares of the heat and of the medians.", "The grains' walls are taken to scatter every phonon. The values by axis within one grain include tunnelling.", "The 4f levels of Nd, which scatter phonons and hold heat in a real crystal, are left out.", "Wavevectors q are in the reciprocal axes of the conventional cell.", "Our tests of these vibrations against measurement had no crystal with a partly filled 4f shell in the core.", "The remaining notes are on the crystal's structure and ground state.", "Nd is calculated as trivalent, with its 4f electrons held in the core, so their moment and levels are left out. Its PAW file is pslibrary's, regenerated with an added f projector that was set by agreement with VASP.", "The gap in r²SCAN is usually too narrow, but the 4f levels that are left out, above all Pr's and Tb's, can really lie inside a wide gap, and make the real one narrower still."], "structure": {"cell": {"a": 6.719, "b": 4.035, "c": 6.518, "beta": 97.93}, "sites": [["Nd", "4i", 0.1984, 0, 0.2311], ["O", "4i", 0.1525, 0, 0.8583], ["O", "4i", 0.4226, 0, 0.5714]], "relaxed_in": "r²SCAN", "starting_structure": "a calculated one from the Materials Project"}, "values": {"conductivity_W_per_m_K": 11, "conductivity_by_axis_W_per_m_K": {"a": 12, "b": 12, "c": 8.9}, "principal_conductivities_W_per_m_K": [8.8, 12, 13], "isotopically_pure_conductivity_W_per_m_K": 11, "conductivity_in_100_nm_grains_W_per_m_K": 7.0, "conductivity_by_axis_within_one_100_nm_grain_W_per_m_K": {"a": 8.0, "b": 7.6, "c": 5.3}, "frequency_below_which_heat_is_carried_in_100_nm_grains_cm-1": {"50%": 99, "90%": 203}, "percent_of_heat_by_the_lowest_three_branches_in_100_nm_grains": 64, "lattice_thermal_diffusivity_mm2_per_s": 4.9, "isochoric_heat_capacity_MJ_per_m3_K": 2.31, "heat_carriers": {"median_free_path_nm": 40, "median_speed_km_per_s": 2.9, "median_lifetime_ps": 13, "percent_of_heat_capacity_that_carries_half_the_heat": 1.5}, "frequency_below_which_heat_is_carried_cm-1": {"50%": 71, "90%": 164}, "percent_of_heat_by_frequency_cm-1": {"0 to 50": 35, "50 to 100": 32, "100 to 150": 20, "150 to 200": 7, "200 to 250": 1, "250 to 300": 1, "over 300": 4}, "percent_of_heat_by_branch": {"1": 23, "2": 28, "3": 25, "4": 8, "5": 7, "6": 2, "7 to 18": 6}, "modes_that_carry_the_most_heat": [{"branch": 2, "at": "q = (0, 1/13, 0)", "equivalent_wavevectors": 2, "frequency_cm-1": 22, "speed_km_per_s": 3.3, "lifetime_ps": 310, "percent_of_heat": 2.9}, {"branch": 3, "at": "q = (0, 1/13, 0)", "equivalent_wavevectors": 2, "frequency_cm-1": 36, "speed_km_per_s": 5.7, "lifetime_ps": 91, "percent_of_heat": 2.4}, {"branch": 3, "at": "q = (0, 1/13, 1/9)", "equivalent_wavevectors": 4, "frequency_cm-1": 49, "speed_km_per_s": 5.7, "lifetime_ps": 49, "percent_of_heat": 2.1}, {"branch": 3, "at": "q = (0, 0, 1/9)", "equivalent_wavevectors": 2, "frequency_cm-1": 31, "speed_km_per_s": 5.6, "lifetime_ps": 87, "percent_of_heat": 1.9}, {"branch": 3, "at": "q = (1/9, 1/13, 0)", "equivalent_wavevectors": 4, "frequency_cm-1": 50, "speed_km_per_s": 5.9, "lifetime_ps": 39, "percent_of_heat": 1.7}, {"branch": 2, "at": "q = (1/9, 1/13, −1/9)", "equivalent_wavevectors": 4, "frequency_cm-1": 29, "speed_km_per_s": 3.3, "lifetime_ps": 120, "percent_of_heat": 1.6}, {"branch": 3, "at": "q = (1/9, 0, 0)", "equivalent_wavevectors": 2, "frequency_cm-1": 31, "speed_km_per_s": 5.5, "lifetime_ps": 76, "percent_of_heat": 1.6}, {"branch": 2, "at": "q = (1/9, 0, 1/9)", "equivalent_wavevectors": 2, "frequency_cm-1": 30, "speed_km_per_s": 3.3, "lifetime_ps": 230, "percent_of_heat": 1.4}], "heat_capacity_weighted_anharmonic_linewidth_percent_of_frequency": 1.6, "cubic_forces_at_classical_thermal_displacements_percent_of_harmonic": 18, "four_phonon_percent_of_heat_carrying_phonons_scattering": 5, "tunnelling_percent_of_conductivity": 1}, "ground_state": {"method": "r²SCAN", "program": "our DFT code", "energy_above_hull_meV_per_atom": 0, "magnetic_order_without_4f_moments": "none"}, "notes_on_the_results": {"notes": ["The direction of the lowest principal value lies 11° from c.", "The conductivity would be 5% higher without four-phonon scattering, and 1% lower in the relaxation-time approximation.", "Our own correction for the longest sound waves, which phono3py's mesh samples poorly, gives 11% of the conductivity.", "By the fitted force constants, the lowest optical mode at Γ is 104 cm⁻¹, moving the atoms mostly along b, with 94% of its kinetic energy on Nd; and the lowest mode of the waves that double the cell, at q = (0, 0, 1/2), is 57 cm⁻¹, moving the atoms mostly along b, with 89% of its kinetic energy on Nd and 11% on O. A mode can be low because its atoms are heavy, so these shares needn't show which atom is held most loosely.", "A separate calculation of its harmonic spectrum, by frozen waves, found no imaginary mode at its own wavevectors."]}, "run_times": {"this_property": ["Drawing of randomly displaced supercells: 1 s on 4 vCPUs (AMD EPYC).", "Our DFT code, r²SCAN single point, 248 runs: from 5 s (18 atoms, 2×2×2 k-mesh) to 17 s (24 atoms, 16 k-points) on 4 vCPUs (AMD EPYC), summing to 43 min.", "Our DFT code, r²SCAN DFPT permittivity and Born charges with their ground state (6 atoms, 108 k-points): 18 s on 16 vCPUs (AMD EPYC).", "phono3py and FourPhonon, phonon Boltzmann transport with three-phonon scattering and randomly sampled four-phonon processes, after a fit of force constants to given forces (6 atoms, 2,106 three-phonon q-points): 8.3 min on 16 vCPUs (AMD EPYC).", "Together these used 5.2 vCPU-hours."]}}